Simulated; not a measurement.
{"formula": "GaP", "space_group": "P6_3mc", "property": "Pockels effect", "method": {"name": "r²SCAN perturbation theory for χ⁽²⁾, the Raman tensors, the Born charges and the vibrations at Γ, in a clamped cell at 0 K and at low optical frequency", "program": "The DFT code, with our own scripts for combining those by Veithen, Gonze and Ghosez's formula", "known_error": "In our tests on ten bulk crystals with gaps over 1.5 eV in r²SCAN, a main entry was typically 16% from the measured one and 0.6 to 1.3 times it, but three or four times off against films of AlN and GaN, and other entries were rougher."}, "notes": ["r is in Voigt's notation, with x along a and z along c. Symmetry gives the entries that aren't listed, and all change sign in the inverted crystal.", "Each largest value is over all polarisations of the light and directions of the field. The field's sense, which isn't given, is the one that makes r positive, and its parts' signs follow that.", "A field E changes the refractive index n by −n³rE/2.", "The remaining notes are on the crystal's structure and ground state.", "The gap in r²SCAN is typically 20 to 30% too narrow, by our tests."], "structure": {"cell": {"a": 3.843, "c": 6.334}, "sites": [["Ga", "2b", "1/3", "2/3", 0], ["P", "2b", "1/3", "2/3", 0.3739]], "relaxed_in": "r²SCAN", "starting_structure": "a calculated one from the Open Quantum Materials Database"}, "values": {"largest_r_pm_per_V": 1.89, "largest_n3r_pm_per_V": 54.9, "largest_n3r_over_the_permittivity_along_the_field_pm_per_V": 4.74, "of_the_largest_r": {"light_polarised": "along c", "field": "along c", "electrons_part_pm_per_V": 2.51, "ions_part_pm_per_V": -0.62, "clamped_permittivity_along_the_field": 11.6, "vibrations_that_give_most": [{"frequency_cm-1": 357, "part_pm_per_V": -0.62, "kinetic_energy": "69% on P and 31% on Ga"}]}, "r_pm_per_V": {"r33": -1.89, "r13": 0.62, "r51": 0.57}, "electrons_parts_pm_per_V": {"r33": -2.51, "r13": 0.71, "r51": 0.68}, "ions_parts_pm_per_V": {"r33": 0.62, "r13": -0.09, "r51": -0.12}, "refractive_indices_for_light_polarised": {"across c": 3.011, "along c": 3.074}}, "measured": ["Measured on GaP (F-43m): refractive index 3.31 (visible).", "Measured on GaP (F-43m): refractive index 3.31.", "Measured on GaP (zincblende, F-43m): refractive index 3.452 (about 540-590 nm where possible).", "Measured on GaP (F-43m): refractive index 3.3 (at 650 nm).", "Measured on GaP (sphalerite, F-43m): refractive index 3.2."], "ground_state": {"method": "r²SCAN", "program": "dft", "energy_above_hull_meV_per_atom": 10, "magnetic_order": "none"}, "notes_on_the_results": {"notes": ["The electrons' response keeps r²SCAN's own gap, which is about 1.7 eV on its k-mesh, though a mesh can miss the band edges. The cell is clamped, as above its acoustic resonances, so the part that a piezoelectric strain adds is left out.", "The product n³r is largest for about the same light and field as r.", "The ratio of n³r to the clamped permittivity along the field is largest for about the same light and field as r.", "The remaining notes are on the crystal's structure and ground state.", "The crystal lies 10 meV per atom above another structure of this formula, a measured one (COD 9008846) in space group F-43m."]}, "run_times": {"this_property": ["r²SCAN DFPT Raman tensors and χ⁽²⁾ with their ground state, 2 runs (4 atoms): 3.4 min (144 k-points, 600-point k-mesh for the field's response in a reduced basis) and 3.6 min (320 k-points, 1,568-point k-mesh for the field's response in a reduced basis) on 16 vCPUs.", "r²SCAN DFPT Γ-point phonons, permittivity and Born charges with their ground state (4 atoms, 245 k-points, 1,568-point k-mesh for the field's response in a reduced basis): 2.5 min on 4 vCPUs (AMD EPYC).", "Together these used 2.0 vCPU-hours."]}}